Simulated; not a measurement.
{"formula": "Hf6MnGa2", "space_group": "P-62m", "property": "plasma frequency and Fermi velocity", "method": {"name": "r²SCAN", "program": "The DFT code and BoltzTraP2 26.3.1", "known_error": "In our tests on 28 metals, its plasma frequencies missed the measured ones by 13% in the median and were mostly too high, most of all in the magnets Fe and FeSn, at 1.7 and 2.6 times the measured."}, "notes": ["BoltzTraP2 interpolated the bands from 298 irreducible k-points. The sums over the Fermi surface are at 300 K, without spin–orbit coupling, averaged over magnetic domains. The plasma frequency is Drude's, unscreened. All electrons are taken to have one mean free path λ, which isn't calculated. Correlations that make electrons heavier are left out.", "These are the figures of the magnetic order that is given, and can change much with that order.", "The remaining notes are on the crystal's structure and ground state.", "r²SCAN can give a metal moments that are too large, or that the real one lacks, and can choose the wrong order."], "caution": "The crystal's structure or ground state is in some doubt; see the notes after the results.", "structure": {"cell": {"a": 7.688, "c": 3.425}, "sites": [["Hf", "3f", 0.3935, 0, 0], ["Hf", "3g", 0.7421, 0, 0.5], ["Mn", "1a", 0, 0, 0], ["Ga", "2d", "1/3", "2/3", 0.5]], "relaxed_in": "r²SCAN", "starting_structure": "a calculated one from the Alexandria database"}, "values": {"plasma_frequency_eV": 2.18, "rms_fermi_velocity_1e5_m_per_s": 2.18, "resistivity_times_mean_free_path_1e-16_ohm_m2": 24.6, "lowest_plasma_frequency_eV": 1.46, "highest_plasma_frequency_eV": 3.15, "resistivity_times_mean_free_path_along_best_axis_1e-16_ohm_m2": 12.4, "resistivity_times_mean_free_path_along_worst_axis_1e-16_ohm_m2": 48.4}, "ground_state": {"method": "r²SCAN", "program": "dft", "energy_above_hull_meV_per_atom": 51, "magnetic_order": "antiferromagnetic", "kind_of_order_is_decided_in_this_method": false}, "notes_on_the_results": {"notes": ["The plasma frequency is 1.46 eV in the ab plane and 3.15 along c, with a root mean square of 2.18. On their own k-mesh, these sums have 0.74 states per eV and atom at the Fermi level.", "The resistivity times λ is 48.4 × 10⁻¹⁶ Ω m² in the ab plane and 12.4 along c, with a harmonic mean of 24.6.", "The remaining notes are on the crystal's structure and ground state.", "The magnetic order is undecided, since the lowest states are too close to rank with confidence.", "Against the structure on which the magnetic orders were first compared, the lowest one's relaxation shifts atoms by up to 0.05 Å."]}, "run_times": {"this_property": ["r²SCAN single point with band energies, 5 runs (18 atoms, 512 k-points, spin-polarised): from 2.5 min (bands at 48 k-points) to 5.8 min (bands at 320 k-points) on 16 vCPUs, summing to 23 min.", "BoltzTraP2, band interpolation and Boltzmann transport, 3 runs (18 atoms): from 4 s (20 bands, 48 irreducible k-points) to 5 s (22 bands, 298 irreducible k-points) on 4 vCPUs (Intel Xeon), summing to 14 s.", "Together these used 6.1 vCPU-hours."]}}